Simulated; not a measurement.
{"formula": "Li2O", "space_group": "Fm-3m", "property": "the elastic constants, and the bulk, shear and Young's moduli", "method": {"name": "small strains, starting from the crystal as relaxed in r²SCAN+D3", "program": "our DFT code", "run_in": "r²SCAN+D3", "as_run": ["Our DFT code strained the relaxed crystal, in r²SCAN+D3."], "in_general": "The cell is strained slightly along each independent direction, its atoms are relaxed, and the elastic constants are read from the stresses, in the ground state's own method and magnetic order. The moduli are Hill's means for a dense polycrystal at 0 K. They say how a perfect crystal gives at first, and nothing of when it yields or breaks. Our DFT code, VASP or ABINIT gives the forces and stresses, and our own scripts fit the constants to them. Outside our DFT code they also relax the atoms, and they correct VASP's stress for its cutoff."}, "notes": ["Our DFT code strained the relaxed crystal, in r²SCAN+D3."], "values": {"bulk_modulus_in_GPa": 92, "shear_modulus_in_GPa": 81, "Young's_modulus_in_GPa": 188}, "structure": {"cell": {"a": 4.527}, "sites": [["Li", "8c", 0.25, 0.25, 0.25], ["O", "4a", 0, 0, 0]], "relaxed_in": "r²SCAN+D3", "starting_structure": "a measured one from the Crystallography Open Database"}, "notes_on_the_results": {"notes": ["Elastic constants in GPa (atoms relaxed under strains of about 1%): C₁₁ = 228, C₁₂ = 24.7, C₄₄ = 69.9.", "A polycrystal, by Hill's mean: bulk modulus 92.4 GPa, shear modulus 81.1 GPa, Young's modulus 188 GPa, Poisson's ratio 0.16."]}, "run_times": {"this_calculation": ["Our DFT code, r²SCAN+D3 relaxation in a fixed cell for the elastic constants, 2 runs (3 atoms, 9×9×9 k-mesh, 3 steps): 3 to 6 s each on 4 vCPUs (Intel Xeon)."]}}